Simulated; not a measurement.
{"formula": "Si", "space_group": "P6_3/mmc", "property": "point defect", "of": {"defect": "Si vacancy"}, "method": {"name": "r²SCAN supercell at one k-point, searched from several starting structures in PBEsol, corrected for its size, and set against HSE06's band edges", "program": "VASP 6.6.1, with our DFT code for the band edges and the permittivity, and pydefect 0.10.1 for the correction", "known_error": "This sort of defect wasn't checked systematically, but donors' levels deeper than 0.1 eV were 0.4 eV from measured ones on average, and anion vacancies' 0.6 eV; formation energies were 0.5 eV off for Schottky and Frenkel pairs, nearly all in halides, and a like calculation of neutral oxygen vacancies was 0.8 eV off."}, "notes": ["In silicon so small a cell misses the pairing of the vacancy's bonds, so +1 comes out stable, which it isn't, and in r²SCAN the levels were 0.4 eV off.", "Charges from +2 to −4 were calculated, in a supercell of 48 atoms whose images lie 9.9 Å apart. There, at one mean-value k-point, away from Γ, VASP relaxed 25 defect structures with PBEsol, and then, with r²SCAN, the best at each charge that the defect held. A relaxation stops, often at its first step in the second functional, once it is predicted to gain under 4 meV more in the first or 8 meV in the second, and that gain is counted. One that runs out of steps may have up to 50 meV left. The size correction (after Kumagai and Oba) uses a static permittivity of 11.4 to 12.3 by axis."], "caution": "Some of these results are doubtful; see the notes after them.", "values": {"host_band_gap_eV": 0.97, "stable_charges": [0, -1, -2], "transition_levels": [{"charges": "0/-1", "above_valence_band_eV": 0.47, "below_conduction_band_eV": 0.5}, {"charges": "-1/-2", "above_valence_band_eV": 0.78, "below_conduction_band_eV": 0.2}], "formation_energy_with_fermi_level_at_valence_band_top_eV": {"0": 3.94, "-1": 4.42, "-2": 5.19, "-3": 6.8}, "formation_energy_with_fermi_level_in_mid_gap_eV": 3.93, "growth_for_these_energies": {"favours_the_defect": "most", "chemical_potentials_from_elements_at_0_K_eV": {"Si": 0.0}, "in_equilibrium_with": ["the phases into which the crystal would decompose, in its place"]}, "unpaired_electrons": {"0": 0, "-1": 1, "-2": 0}, "capture_of_a_carrier": {"charge_before": 0, "captures": "electron", "zero_phonon_line_eV": 0.5, "relaxation_energy_eV": 0.13, "mean_phonon_energy_meV": 32, "huang_rhys_factor": 4.1, "classical_barrier_to_nonradiative_capture_eV": 0.27, "emission_peak_if_radiative_eV": 0.37, "emission_width_at_300_K_eV": 0.2}}, "structure": {"cell": {"a": 3.833, "c": 6.341}, "sites": [["Si", "4f", "1/3", "2/3", 0.0631]], "relaxed_in": "r²SCAN", "starting_structure": "a calculated one from the Materials Project"}, "ground_state": {"method": "r²SCAN", "program": "our DFT code", "energy_above_hull_meV_per_atom": 13, "magnetic_order": "none"}, "notes_on_the_results": {"notes": ["Aligned by the mean electrostatic potential, HSE06's valence-band top lies 0.26 eV below r²SCAN's, and its conduction-band bottom 0.09 eV above r²SCAN's, whose gap is 0.62 eV with the supercell's settings. Unless it is said below, a deep level stays put while those edges move, so its depth changes by that edge's shift.", "No positive state was found to be stable in the gap (though the crossing (+1/0) lies only 0.17 eV inside the valence band).", "At a charge of 0, its 4 nearest Si (at first 2.36 Å away) move about 0.25 Å inwards. At a charge of −1, with one unpaired electron and 50% of the atoms' spin on two Si, its 4 nearest Si (at first 2.36 Å away) move by 0.2 to 0.6 Å inwards. At a charge of −2, one Si atom nearby moves 1.1 Å, to lie between two empty sites, and then has 6 Si at 2.62 to 2.81 Å.", "These energies put the crystal 13 meV per atom above its competing phases of other formulas, which is within the functional's error, so it is taken as level with them, which narrows the chemical potentials' range or fixes them.", "At a charge of 0 the defect can capture an electron from the conduction-band bottom, which frees 0.50 eV. The atoms then move, by 2.4 amu^½ Å in mass-weighted distance, and give 0.13 eV to phonons, so the emission peaks at 0.37 eV. By the forces that set off that motion, the phonons' mean energy is 32 meV, and so the Huang–Rhys factor is 4.1. That makes the band 0.15 eV wide at half its height in the cold, and 0.20 eV at 300 K. The two states' parabolas cross 0.27 eV up, which is the classical barrier to capture without light. Any error in HSE06's gap passes into these energies. Stiff modes rule the phonons' mean energy, so the Huang–Rhys factor is a lower bound. In our tests in GaN, this method's emission peaks were 0.15 to 0.9 eV too low.", "That near the conduction-band bottom, and at so high a charge, (−1/−2) may not lie in the gap at all, given the error of the correction for the cell's size.", "These numbers aren't settled, and are only for information. With the Fermi level at the valence-band top, the formation energy came out at 5.23 eV at a charge of +2 and 4.11 eV at +1.", "With the Fermi level at the valence-band top, the formation energy is 8.58 eV at a charge of −4. By these runs that charge is never stable, and in a larger cell the defect may not keep it.", "At a charge of −3, where it isn't stable, the last carriers may be the band's own, which only so small a cell holds near the defect. The size correction reaches 1.9 eV, so the energy at a charge of −3 is less sure. Only the nearest neighbours are listed, so longer bonds may be left out.", "The remaining notes are on the crystal's structure and ground state.", "Another structure of this formula, a measured one (COD 4104917) in space group Fd-3m, lies 13 meV per atom below the crystal.", "At its size, the gap in r²SCAN is typically 20 to 40% too narrow, by our tests, and can be under half the real one."]}, "run_times": {"this_property": ["Our DFT code, r²SCAN single point (4 atoms, 144 k-points): 10 s on 4 vCPUs (Intel Xeon).", "Our DFT code, HSE06 single point with band energies (4 atoms, 245 k-points, bands at 2 k-points): 12 s on 16 vCPUs (AMD EPYC).", "Our DFT code, r²SCAN single point with band energies (4 atoms, 320 k-points, bands at 4 k-points): 13 s on 4 vCPUs (Intel Xeon).", "Our DFT code, r²SCAN DFPT Γ-point phonons, permittivity and Born charges with their ground state (4 atoms, 320 k-points, 1,568-point k-mesh for the density and further k-points of its own for the field's response): 2.9 min on 4 vCPUs (Intel Xeon).", "pydefect, finite-size charge corrections, 28 runs: 1 to 3 s each on 4 vCPUs, summing to 56 s.", "Its runs, timed or not, include those on the perfect crystal, and any on an element, but not those behind its hull of competing phases."]}}